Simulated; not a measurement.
{"formula": "RbPdF3", "space_group": "Pm-3m", "property": "lattice thermal conductivity", "of": {"temperature_K": 600}, "method": {"name": "the phonons' Boltzmann equation with three-phonon, four-phonon and isotope scattering but none by spins, and wave-like tunnelling between branches, on forces from r²SCAN", "program": "The DFT code, phono3py 4.13 and FourPhonon 1.3, with our own scripts for the force constants", "known_error": "In our tests near 300 K, some in PBEsol, crystals that were too anharmonic for this method or had imaginary modes came out at 0.3 to 4 times the measured value."}, "notes": ["The crystal is taken as perfectly ordered, and any mixing of its elements on one kind of site, as in a solid solution, would usually lower the conductivity, and greatly if their masses differ widely.", "The forces are those of the antiferromagnetic state that was calculated, at 0 K. Heat that the spins carry is left out, and so is their scattering of phonons. That scattering would lower the lattice's part, above all where the spins are disordered. In our test at 300 K, MnF₂, MnO and MnTe, and NiO and Fe₂O₃ with a U, came out at 0.7 to 1.4 times their measured conductivities, but Cr₂O₃ at 3.4 times.", "Wavevectors q are in the reciprocal axes of the conventional cell.", "The remaining notes are on the crystal's structure and ground state.", "r²SCAN can choose the wrong magnetic order, or give one to a crystal that really has none."], "caution": "Some of these results are doubtful; see the notes after them.", "values": {"conductivity_W_per_m_K": null}, "structure": {"cell": {"a": 4.3}, "sites": [["Rb", "1a", 0, 0, 0], ["Pd", "1b", 0.5, 0.5, 0.5], ["F", "3c", 0, 0.5, 0.5]], "relaxed_in": "r²SCAN", "starting_structure": "a calculated one from the Materials Project"}, "ground_state": {"method": "r²SCAN", "program": "dft", "energy_above_hull_meV_per_atom": 0, "magnetic_order": "antiferromagnetic"}, "notes_on_the_results": {"notes": ["The conductivity isn't settled, since in displacements as large as thermal motion's at 600 K the cubic forces are 36.9% of the harmonic ones, and we trust force constants of the lattice at rest only up to 30%. The fitted force constants give no imaginary phonon.", "Its phonons' widths are on average 17.2% of their frequencies, counting none as over 100%, where we trust this perturbation theory only up to 8%. Without four-phonon scattering, whose calculated rates are unsure once they are so high, the mean width would be 8.8%. The solution itself came to 1.01 W/(m K), as a mean over directions. That and the figures below may be far off, and count as no values. In our tests, crystals that were too anharmonic mostly came out at 0.4 to 0.9 times their measured conductivities, but CuI at 4 times. The force constants were fitted to the forces in 46 randomly displaced supercells, with Born charges found by perturbation theory with PBEsol+U, on the crystal as relaxed in that, with a U of 3.5 eV on Pd.", "The heat capacity is 2.54 MJ/(m³ K). In displacements as large as classical thermal motion's, the cubic forces are 37% of the harmonic ones. The strongest bonds set that figure, which says little of a loosely held atom. Over all the modes, most of which carry little heat, the phonons' widths are on average 17.2% of their frequencies, and would be 8.8% without four-phonon scattering. Four-phonon collisions make 35% of the scattering of those that carry the heat.", "Half of the heat is carried by phonons below 71 cm⁻¹, and nine tenths below 238, in a spectrum that reaches 482 and whose widest gap runs from 261 to 367. Half is carried by free paths of over 1.3 nm, in modes that hold 3.5% of the heat capacity. Half is carried by phonons that are faster than 2.1 km/s, and half by those that live longer than 0.68 ps. These medians follow whichever modes still carry the heat, so more scattering can raise them.", "By frequency, in steps of 50 cm⁻¹ from zero, the shares of the heat are 37, 21, 15, 9, 9, 0, 0, 3 and 5%, with 1% above 450. By branch, counted from the lowest at each wavevector, the first 6 carry 17, 17, 19, 4, 6 and 6%, and the other 9 together 31%.", "These are the 8 modes with the largest shares of the heat on this mesh of 2,197 wavevectors, each with its number of equivalent wavevectors, its frequency, speed and lifetime, and their joint share: branch 3 at q = (1/13, 0, 0), ×6, 31 cm⁻¹, 5.0 km/s, 5.6 ps, 5.4%; branch 3 at q = (1/13, 1/13, 0), ×12, 38 cm⁻¹, 4.3 km/s, 4.0 ps, 4.9%; branch 2 at q = (1/13, 1/13, 0), ×12, 27 cm⁻¹, 3.0 km/s, 4.5 ps, 2.6%; branch 2 at q = (2/13, 1/13, 0), ×24, 35 cm⁻¹, 3.1 km/s, 2.5 ps, 2.5%; branch 3 at q = (1/13, 1/13, 1/13), ×8, 44 cm⁻¹, 4.0 km/s, 3.4 ps, 2.1%; branch 3 at q = (2/13, 1/13, 0), ×24, 60 cm⁻¹, 3.6 km/s, 1.6 ps, 2.1%; branch 1 at q = (1/13, 0, 0), ×6, 12 cm⁻¹, 1.9 km/s, 11 ps, 1.6%; branch 2 at q = (1/13, 0, 0), ×6, 12 cm⁻¹, 1.9 km/s, 11 ps, 1.6%. The modes nearest Γ also stand for the longer waves that the mesh misses, so their shares, and those of the lowest frequencies, depend on the mesh. The four-phonon rates are sampled at random, so the lifetime and share of a mode that is scattered mostly that way can be far off.", "It would be 57% higher without four-phonon scattering, the same with one isotope of each element, and 1% lower by relaxation times, which treat every collision as resisting the flow. Tunnelling between modes gives 32% of it, or 0.32 W/(m K), which is left out of the shares of the heat above. Our own correction for the longest sound waves, which phono3py's mesh samples poorly, gives 5% of the conductivity. In grains of 100 nm, whose walls scatter every phonon, it is 0.97 W/(m K), or 96% as much. That includes 0.32 W/(m K) of tunnelling, which was calculated again with the walls' scattering added to the modes' widths. Of the heat in those grains, tunnelling aside, half is carried below 83 cm⁻¹ and nine tenths below 241, and the lowest three branches carry 50%. Tunnelling isn't calculated again for the mean values without four-phonon scattering and with one isotope of each element, but is held at 0.32 W/(m K).", "By the fitted force constants, the lowest optical mode at Γ is 85 cm⁻¹, with 65% of its kinetic energy on Rb and 25% on Pd; and the lowest mode of the waves that double the cell, at R, is 62 cm⁻¹, with 100% of its kinetic energy on F. A mode can be low because its atoms are heavy, so these shares needn't show which atom is held most loosely.", "At 600 K its phonons are strongly damped. Heat then also shifts their frequencies, which is left out, and can change the value by a third or more.", "A separate calculation of its harmonic spectrum, by frozen waves, found no imaginary mode at its own wavevectors.", "The remaining notes are on the crystal's structure and ground state.", "Learned potentials relaxed some other structures of this formula and put them higher, and DFT didn't calculate them, so one may still be lower.", "Without a U, the gap in r²SCAN of a compound with moments on an open d shell can be several times too narrow."]}, "run_times": {"this_property": ["Drawing of randomly displaced supercells: 1 s on 4 vCPUs (AMD EPYC).", "r²SCAN single point, 50 runs (spin-polarised): from 9 s (30 atoms, 12 k-points) to 26 s (50 atoms, 16 k-points) on 16 vCPUs (AMD EPYC), summing to 13 min.", "PBEsol+U single point, 2 runs (10 atoms, spin-polarised): 5 s (4×4×4 k-mesh) and 8 s (6×6×6 k-mesh) on 4 vCPUs (AMD EPYC).", "PBEsol+U relaxation (10 atoms, 4×4×4 k-mesh, spin-polarised, 5 steps): 7 s on 4 vCPUs (AMD EPYC).", "PBEsol+U single point with band energies, 5 runs (10 atoms, 6×6×6 k-mesh, spin-polarised): from 10 s (bands at 19 k-points) to 12 s (bands at 31 k-points) on 4 vCPUs (AMD EPYC), summing to 54 s.", "PBEsol+U DFPT permittivity and Born charges with their ground state (10 atoms, 5×5×5 k-mesh, further k-points of its own for the field's response, spin-polarised): 15 s on 16 vCPUs (AMD EPYC).", "phono3py and FourPhonon, phonon Boltzmann transport with three-phonon scattering and randomly sampled four-phonon processes, after a fit of force constants to given forces (5 atoms, 2,197 three-phonon q-points): 84 s on 16 vCPUs (AMD EPYC).", "Together these used 3.9 vCPU-hours."]}}